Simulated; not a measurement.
{"formula": "AgRh(SO4)2", "space_group": "C2/m", "property": "band gap", "method": {"name": "HSE06, without phonons or spin–orbit coupling, but for the values that name the coupling", "program": "dft"}, "notes": ["If this gap lies between the filled and the empty d levels of Rh, excitations within that shell can absorb light far below it.", "HSE06's band edges were sought on its k-mesh, at points where the ground state's bands lie at or near their edges, and where its own levels pointed to a narrower gap. So a place that symmetry doesn't fix is usually taken from those bands, and is only rough.", "Coordinates of k are in the reciprocal axes of the conventional cell."], "structure": {"cell": {"a": 7.941, "b": 5.17, "c": 7.276, "beta": 93.01}, "sites": [["Ag", "2a", 0, 0, 0], ["Rh", "2c", 0, 0, 0.5], ["S", "4i", 0.3664, 0, 0.7134], ["O", "4i", 0.2534, 0, 0.5452], ["O", "4i", 0.2878, 0, 0.8874], ["O", "8j", 0.0211, 0.2646, 0.2943]], "relaxed_in": "r²SCAN", "starting_structure": "a calculated one from the Materials Project"}, "values": {"band_gap_eV": 3.08, "gap_type": "indirect", "valence_top_at": "near k = (0, 0.53, 0.01)", "conduction_bottom_at": "zone-boundary point k = (0.5, 0.5, −0.5)", "least_direct_gap_eV": 3.14, "least_direct_gap_at": "zone-boundary point k = (0.5, 0.5, 0)", "band_gap_with_spin_orbit_eV": 3.06}, "ground_state": {"method": "r²SCAN", "program": "dft", "energy_above_hull_meV_per_atom": 0, "band_gap_eV": 1.6, "magnetic_order": "none"}, "notes_on_the_results": {"notes": ["The gap with spin–orbit coupling is HSE06's, less the 0.02 eV that the coupling takes from the gap in r²SCAN on this structure."], "on_the_method": {"known_error": "In our tests on 13 compounds of Ru, Rh or Os without moments, to which it gave under 2.3 eV, HSE06's gap was always wider than the measured one, by 0.35 eV on average."}}, "run_times": {"this_property": ["HSE06 single point with band energies (12 atoms, 64 k-points, bands at 6 k-points): 20 s on 16 vCPUs (AMD EPYC).", "r²SCAN+SOC single point with band energies (12 atoms, 64 k-points, with a search for the band edges over many further k-points): 9 s on 16 vCPUs (AMD EPYC).", "Together these used 7.7 vCPU-minutes.", "Of these, the runs added for a study of the band edges with spin–orbit coupling (methods run: r²SCAN+SOC) used 2.4 vCPU-minutes.", "A calculation may also rest on runs that weren't added for it."]}}